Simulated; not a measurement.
{"formula": "Mg2HfO4", "space_group": "Fd-3m", "property": "refractive index and optical absorption", "method": {"name": "r²SCAN by independent particles, moved to HSE06's gap, without excitons, local fields, phonons or spin–orbit coupling", "program": "dft", "known_error": "In our tests on 54 crystals with direct gaps over 1.2 eV, it missed the refractive index measured below the gap by 3% on average, while Abbe numbers were about a quarter too high, and absorption near the edge was often only half the measured."}, "notes": ["The onsets share the error of HSE06's gap. In our tests on 19 crystals other than halides to which it gave over 6 eV, HSE06 missed the measured gap, mostly an edge of absorption, by 0.65 eV on average, and was usually too narrow.", "The remaining notes are on the crystal's structure and ground state.", "The gap in r²SCAN is typically 20 to 30% too narrow, by our tests."], "structure": {"origin_choice": 2, "cell": {"a": 8.603}, "sites": [["Mg", "16c", 0, 0, 0], ["Hf", "8b", 0.375, 0.375, 0.375], ["O", "32e", 0.2433, 0.2433, 0.2433]], "relaxed_in": "r²SCAN", "starting_structure": "a calculated one from the Open Quantum Materials Database"}, "values": {"refractive_index_at_long_wavelengths": 1.84, "electronic_permittivity": 3.38, "refractive_index_at_589_nm": 1.86, "abbe_number": 51, "onset_of_direct_absorption_at_1_per_μm_eV": 6.37, "onset_above_band_gap_eV": 0.27, "onset_of_direct_absorption_at_10_per_μm_eV": 7.25, "direct_absorption_at_589_nm_per_μm": 0, "efficiency_of_an_ideal_solar_cell_0.5_μm_thick_by_direct_absorption_percent": 0.0}, "ground_state": {"method": "r²SCAN", "program": "dft", "energy_above_hull_meV_per_atom": 78, "magnetic_order": "none"}, "notes_on_the_results": {"notes": ["Every transition is moved up by 0.89 eV, which makes the least direct gap 6.29 eV, as in HSE06. The band gap in HSE06 is 6.10 eV, and without phonons nothing is absorbed between the two.", "The transition across r²SCAN's least direct gap, at Γ, is forbidden or nearly so: its Kane energy 2|p|²/m is under 0.01 eV. The first transition at that point whose mean Kane energy is 1 eV or more lies 0.07 eV higher.", "Up to 13 eV, the mean ε₂, smoothed, has peaks of 8.0 at 8.6 eV, 7.1 at 9.3 eV and 5.7 at 11.2 eV."]}, "run_times": {"this_property": ["HSE06 single point with band energies (14 atoms, 3×3×3 k-mesh, bands at 3 k-points): 14 s on 16 vCPUs (AMD EPYC).", "r²SCAN single point with independent-particle optics, 2 runs (14 atoms, 5×5×5 k-mesh): 8 s (1 k-point for the optics, 35 empty bands) and 62 s (48 empty bands) on 4 vCPUs (AMD EPYC).", "Together these used 8.4 vCPU-minutes."]}}